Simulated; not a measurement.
{"material": "amorphous Y₀.₆Nb₀.₄O₁.₁₆N₀.₅ on GaN", "family": "amorphous insulators on GaN and silicon carbide", "design": {"channel": "GaN", "host": "Y", "guest": "Nb", "share": 0.4, "nitrogen": 0.3}, "what": "one cell of amorphous Y₀.₆Nb₀.₄O₁.₁₆N₀.₅", "formula": "Nb16Y24N20O46", "method": "Quenched from the melt with the learned potential PET-MAD, which also gave the vibrations, and relaxed with its cell in r²SCAN (our DFT code). The gap with vibrations is from one snapshot, so its difference from the gap at rest is noisy. A gap is at Γ. It passes over one filled level for every 20 anions, and up to as many empty ones that are spread over fewer than ten atoms. The optical permittivity is from r²SCAN in VASP.", "check_against_measurements": {"summary": "Barriers for holes were compared with 18 photoemission values from three groups, mostly of simple oxides on GaN. A change of insulator within one group's values was 0.63 eV off, against 1.03 eV for predicting no change, but among the metal oxides alone it was hardly better than predicting no change. Barriers for electrons failed the same check (1.6 eV off, no better than no change), and oxynitrides, the interface's own dipole and the other properties are unchecked.", "properties": {"barrier for holes": {"bar": "missed, with an error in a change of 0.63 eV, where 0.5 was allowed and predicting no change gives 1.03", "least_change_taken_as_resolved": "0.65 eV"}}, "failed": {"barrier for electrons": "an error in a change of 1.63 eV, against a bar of 0.50 and 1.60 for predicting no change"}}, "known_limit": "Against 12 measured cases on GaN and SiC, ten of this method's conduction edges were within about 0.8 eV, as often high as low. MgO's was about 3 eV too low, and that of an oxide of Al and Ti 1.5 eV too high. So a change in the barrier for electrons between insulators was no better than predicting none.", "caveats": ["By our own rule, a cell is partly crystallised if its cations' strongest Bragg peak is over half a perfect crystal's. Glassy ones have 0.15 to 0.4 of it, and some lie between.", "The hybrid's gaps of these glasses can miss those of real films by about 2 eV either way. Silica's is 9.9 eV against a measured 8.9 (Afanas'ev and Stesmans, 2000), and MgO's barriers on GaN are 2.3 eV for holes and 0.1 for electrons, against a measured 1.2 and 2.8 (Supardan and colleagues, 2019)."], "quench_ps": 13.8, "partly_crystallised": false, "density_g_cm3": 4.84, "optical_permittivity_zz": 4.677, "gap_ev": {"r2scan": 2.926, "hse06": 3.835, "dielectric_dependent_pbe0": 4.252, "dielectric_dependent_pbe0_with_vibrations": 4.196}, "cations": {"Nb": {"anions_around": 5.25, "median_bond_angstrom": 1.994}, "Y": {"anions_around": 6.25, "median_bond_angstrom": 2.333}}, "largest_force_left_ev_angstrom": 0.053, "structure_from_learned_potential": {"lattice_angstrom": [[11.688, 0.0, 0.0], [0.0, 11.688, 0.0], [0.0, 0.0, 11.688]], "sites_fractional": [["Y", 0.7935, 0.1806, 0.7951], ["Y", 0.1498, 0.9561, 0.128], ["Nb", 0.8687, 0.9113, 0.9498], ["Y", 0.4189, 0.7258, 0.5045], ["N", 0.6192, 0.9276, 0.7443], ["Y", 0.4338, 0.4731, 0.069], ["Y", 0.2828, 0.2445, 0.2537], ["Y", 0.3806, 0.4348, 0.4899], ["N", 0.3492, 0.0772, 0.399], ["O", 0.1552, 0.029, 0.9543], ["O", 0.4738, 0.09, 0.612], ["Y", 0.4048, 0.6098, 0.7859], ["N", 0.5385, 0.4173, 0.9077], ["Y", 0.5836, 0.0418, 0.0803], ["N", 0.9771, 0.2435, 0.492], ["O", 0.7184, 0.7733, 0.2165], ["O", 0.2197, 0.3355, 0.5576], ["O", 0.8579, 0.7996, 0.4046], ["N", 0.1651, 0.2418, 0.8932], ["Y", 0.1636, 0.4307, 0.9607], ["O", 0.9896, 0.3176, 0.9951], ["Nb", 0.9947, 0.1328, 0.6087], ["N", 0.7762, 0.7338, 0.6436], ["N", 0.0406, 0.1316, 0.132], ["O", 0.321, 0.5327, 0.9396], ["Y", 0.5488, 0.1202, 0.452], ["Y", 0.9271, 0.6234, 0.4376], ["Y", 0.8234, 0.3566, 0.4311], ["O", 0.0223, 0.4805, 0.5559], ["Nb", 0.3874, 0.9894, 0.2726], ["Nb", 0.6496, 0.7709, 0.7556], ["N", 0.5004, 0.4239, 0.6493], ["N", 0.354, 0.9712, 0.7747], ["N", 0.3065, 0.8412, 0.2608], ["N", 0.3604, 0.2413, 0.7729], ["O", 0.507, 0.5654, 0.4371], ["Nb", 0.1501, 0.5615, 0.2682], ["O", 0.0935, 0.4872, 0.1318], ["O", 0.7224, 0.9317, 0.0276], ["Y", 0.986, 0.3348, 0.1808], ["Nb", 0.2009, 0.2698, 0.7393], ["O", 0.277, 0.8555, 0.5324], ["N", 0.5609, 0.0103, 0.2777], ["O", 0.5667, 0.7851, 0.3866], ["Nb", 0.67, 0.9007, 0.3268], ["Nb", 0.9178, 0.8265, 0.2422], ["O", 0.9948, 0.9971, 0.5002], ["Nb", 0.5851, 0.307, 0.2672], ["O", 0.2463, 0.7069, 0.7756], ["N", 0.8904, 0.0712, 0.9211], ["Nb", 0.1, 0.3651, 0.4514], ["O", 0.493, 0.6532, 0.1346], ["O", 0.149, 0.4312, 0.7615], ["O", 0.5859, 0.2184, 0.1368], ["O", 0.2764, 0.6186, 0.1884], ["Y", 0.1441, 0.6033, 0.6567], ["Y", 0.6525, 0.5431, 0.5858], ["O", 0.7113, 0.5719, 0.0327], ["O", 0.9696, 0.6739, 0.2498], ["O", 0.9639, 0.2426, 0.7382], ["N", 0.1502, 0.1247, 0.6609], ["O", 0.7828, 0.4073, 0.6075], ["O", 0.6934, 0.5666, 0.7749], ["Y", 0.1123, 0.8413, 0.455], ["O", 0.9595, 0.8657, 0.0757], ["Y", 0.8285, 0.9057, 0.5606], ["Nb", 0.3607, 0.7641, 0.1303], ["N", 0.9768, 0.5965, 0.7916], ["O", 0.9991, 0.859, 0.8321], ["O", 0.8509, 0.0621, 0.6625], ["O", 0.6844, 0.9794, 0.471], ["O", 0.7948, 0.3635, 0.8659], ["Y", 0.3005, 0.0311, 0.5876], ["O", 0.4825, 0.872, 0.0927], ["Nb", 0.4983, 0.0377, 0.7696], ["Nb", 0.6914, 0.4805, 0.9057], ["O", 0.9859, 0.4539, 0.3431], ["Nb", 0.5049, 0.321, 0.7691], ["N", 0.3203, 0.0757, 0.1528], ["Nb", 0.0295, 0.1576, 0.9754], ["O", 0.6134, 0.1997, 0.7512], ["N", 0.4458, 0.2953, 0.3427], ["O", 0.2477, 0.8157, 0.0251], ["Y", 0.9572, 0.1012, 0.3199], ["O", 0.8536, 0.2523, 0.2726], ["O", 0.1055, 0.2506, 0.3173], ["Y", 0.6205, 0.6188, 0.295], ["O", 0.308, 0.3253, 0.0792], ["O", 0.8147, 0.9733, 0.2688], ["O", 0.0136, 0.7508, 0.6023], ["N", 0.2226, 0.4416, 0.3497], ["Y", 0.9247, 0.4247, 0.7232], ["O", 0.7543, 0.5418, 0.4115], ["N", 0.0445, 0.9123, 0.2855], ["Nb", 0.9139, 0.7323, 0.7542], ["O", 0.3176, 0.5866, 0.5854], ["O", 0.5306, 0.6957, 0.6502], ["Y", 0.318, 0.1543, 0.9661], ["O", 0.5395, 0.7144, 0.8777], ["O", 0.6654, 0.261, 0.4056], ["N", 0.7856, 0.781, 0.8721], ["Y", 0.2001, 0.8693, 0.8469], ["O", 0.4987, 0.0968, 0.9282], ["O", 0.1237, 0.6598, 0.4055], ["Y", 0.6395, 0.7513, 0.0345], ["O", 0.5853, 0.4542, 0.2072]]}, "structure_after_r2scan": {"lattice_angstrom": [[11.356, 0.058, 0.156], [0.058, 11.781, -0.155], [0.156, -0.155, 11.894]], "sites_fractional": [["Y", 0.7935, 0.1819, 0.8027], ["Y", 0.1504, 0.9501, 0.1238], ["Nb", 0.8715, 0.9098, 0.9534], ["Y", 0.4164, 0.7242, 0.5123], ["N", 0.6272, 0.9328, 0.731], ["Y", 0.4285, 0.4738, 0.0796], ["Y", 0.2996, 0.2417, 0.2594], ["Y", 0.3893, 0.4319, 0.4883], ["N", 0.3413, 0.0771, 0.3911], ["O", 0.1573, 0.0292, 0.9576], ["O", 0.4737, 0.0955, 0.6052], ["Y", 0.4169, 0.604, 0.8006], ["N", 0.5339, 0.4212, 0.9115], ["Y", 0.5737, 0.0399, 0.0749], ["N", 0.9728, 0.2411, 0.4857], ["O", 0.7292, 0.7707, 0.2213], ["O", 0.2226, 0.3328, 0.5537], ["O", 0.8772, 0.8006, 0.414], ["N", 0.1575, 0.2385, 0.8948], ["Y", 0.1586, 0.4286, 0.9647], ["O", 0.9803, 0.3103, 0.005], ["Nb", 0.9919, 0.1354, 0.6033], ["N", 0.7744, 0.7328, 0.645], ["N", 0.0264, 0.1261, 0.1392], ["O", 0.3153, 0.5329, 0.9479], ["Y", 0.5441, 0.131, 0.4405], ["Y", 0.9313, 0.6231, 0.445], ["Y", 0.8195, 0.363, 0.4374], ["O", 0.0236, 0.4785, 0.5558], ["Nb", 0.3845, 0.9834, 0.2675], ["Nb", 0.6465, 0.7784, 0.7598], ["N", 0.4922, 0.4356, 0.662], ["N", 0.3557, 0.969, 0.7604], ["N", 0.2908, 0.8412, 0.2513], ["N", 0.3591, 0.2447, 0.7786], ["O", 0.5158, 0.5663, 0.4432], ["Nb", 0.1526, 0.5511, 0.2717], ["O", 0.0923, 0.4769, 0.1368], ["O", 0.7221, 0.9291, 0.0371], ["Y", 0.9773, 0.3355, 0.1862], ["Nb", 0.1944, 0.2665, 0.7445], ["O", 0.2753, 0.8558, 0.5261], ["N", 0.5601, 0.0119, 0.2722], ["O", 0.5551, 0.7856, 0.3776], ["Nb", 0.6633, 0.9015, 0.3252], ["Nb", 0.918, 0.8183, 0.2442], ["O", 0.9971, 0.9968, 0.5008], ["Nb", 0.6195, 0.3054, 0.2544], ["O", 0.2559, 0.7012, 0.7744], ["N", 0.8867, 0.0698, 0.9245], ["Nb", 0.1044, 0.3602, 0.4484], ["O", 0.4981, 0.6529, 0.1366], ["O", 0.143, 0.4279, 0.7659], ["O", 0.603, 0.2144, 0.1283], ["O", 0.28, 0.6099, 0.1852], ["Y", 0.1483, 0.5973, 0.6618], ["Y", 0.6513, 0.5554, 0.5899], ["O", 0.7157, 0.5755, 0.0302], ["O", 0.9732, 0.6693, 0.2511], ["O", 0.9607, 0.2466, 0.7315], ["N", 0.1485, 0.1266, 0.6583], ["O", 0.7763, 0.4167, 0.6085], ["O", 0.6777, 0.5733, 0.7815], ["Y", 0.1095, 0.8367, 0.4483], ["O", 0.9568, 0.8564, 0.0787], ["Y", 0.8136, 0.9094, 0.5655], ["Nb", 0.3567, 0.7576, 0.129], ["N", 0.9686, 0.5991, 0.7909], ["O", 0.0044, 0.8571, 0.8362], ["O", 0.8495, 0.0649, 0.6644], ["O", 0.6728, 0.9742, 0.4693], ["O", 0.7948, 0.3682, 0.8586], ["Y", 0.2993, 0.0293, 0.5792], ["O", 0.4817, 0.8676, 0.1014], ["Nb", 0.498, 0.0427, 0.7574], ["Nb", 0.6897, 0.4854, 0.9056], ["O", 0.9948, 0.4539, 0.3474], ["Nb", 0.504, 0.3271, 0.7712], ["N", 0.3319, 0.0733, 0.1481], ["Nb", 0.024, 0.1523, 0.9854], ["O", 0.6151, 0.2061, 0.7458], ["N", 0.473, 0.2915, 0.3447], ["O", 0.2507, 0.8111, 0.0189], ["Y", 0.9677, 0.0838, 0.3257], ["O", 0.7982, 0.3374, 0.2473], ["O", 0.1075, 0.2465, 0.3148], ["Y", 0.624, 0.6141, 0.2951], ["O", 0.3091, 0.3209, 0.0816], ["O", 0.8175, 0.9711, 0.2797], ["O", 0.0227, 0.7448, 0.6065], ["N", 0.2326, 0.4336, 0.3479], ["Y", 0.9228, 0.427, 0.7186], ["O", 0.7574, 0.5494, 0.4178], ["N", 0.0471, 0.9113, 0.2828], ["Nb", 0.9159, 0.7354, 0.751], ["O", 0.3091, 0.5847, 0.566], ["O", 0.5244, 0.7007, 0.6587], ["Y", 0.3179, 0.1606, 0.9679], ["O", 0.5349, 0.7295, 0.885], ["O", 0.6899, 0.2377, 0.3994], ["N", 0.7836, 0.7886, 0.8711], ["Y", 0.2085, 0.8658, 0.8451], ["O", 0.4989, 0.0923, 0.9191], ["O", 0.1284, 0.6553, 0.4], ["Y", 0.6418, 0.7518, 0.0386], ["O", 0.5802, 0.4522, 0.2058]]}, "run_times": ["r²SCAN and HSE06 on the channel's crystal in our DFT code (4 atoms): 11 s on 16 vCPUs (Intel Xeon).", "melt, quench and vibrations of the glass with PET-MAD, 6 runs (106 atoms): 1,191 to 1,724 s each on 4 vCPUs (Intel Xeon).", "r²SCAN relaxation of the glass in our DFT code, 6 runs (106 atoms): 295 to 851 s each on 16 vCPUs (AMD EPYC, Intel Xeon).", "levels of the glass in our DFT code, once with HSE06 and twice with dielectric-dependent PBE0, 6 runs (106 atoms): 258 to 482 s each on 16 vCPUs (AMD EPYC, Intel Xeon).", "melt and quench of the insulator on the channel with PET-MAD, 10 runs (282 atoms): 883 to 2,421 s each on 16 vCPUs (AMD EPYC, Intel Xeon).", "r²SCAN relaxation of the stack in our DFT code, 10 runs (372 atoms): 315 to 1,817 s each on 16 vCPUs (AMD EPYC, Intel Xeon)."]}